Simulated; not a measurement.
{"formula": "C16H14Cl2Cu2N2O2", "space_group": "P2_1/c", "property": "electric field gradients and quadrupole couplings", "method": {"name": "r²SCAN+rVV10", "program": "dft", "known_error": "In our tests on 74 crystals, 83 quadrupole couplings of various elements lay typically 10% from the measured ones, and within 25% four times in five, though small ones can be far off."}, "notes": ["The gradients are for atoms at rest. Vzz is the tensor's principal value of largest size. A coupling is the size of eQVzz/h, for the isotope's tabulated quadrupole moment Q (Stone, IAEA, INDC(NDS)-0833, 2021). A site's number counts its element's sites in the structure's order.", "Our tests had no ²H, and no ¹⁴N in a molecule. Where water or a CH₃, NH₃ or NH₄ group turns, a measured coupling is an average, and can be far smaller.", "The remaining notes are on the crystal's structure and ground state.", "r²SCAN binds monovalent Cu in halides too weakly against divalent Cu and the metal, by 0.3 to 0.5 eV for each Cu atom in our tests against measurement. So it makes the real CuCl, CuBr and CuI unstable, and halides with less Cu too stable.", "r²SCAN+rVV10 puts Cu's and Ag's filled d levels too high, so such a compound's gap is typically 0.6 to 1.1 eV too narrow, and can close."], "caution": "Some of these results are doubtful; see the notes after them.", "structure": {"cell": {"a": 10.234, "b": 6.032, "c": 13.545, "beta": 109.15}, "sites": [["N", "4e", 0.232, 0.052, 0.2221], ["H", "4e", 0.0046, 0.09, 0.5679], ["H", "4e", 0.057, 0.2582, 0.8481], ["H", "4e", 0.1529, 0.5897, 0.446], ["H", "4e", 0.1938, 0.7664, 0.7601], ["H", "4e", 0.2534, 0.128, 0.6754], ["H", "4e", 0.3652, 0.1611, 0.92], ["H", "4e", 0.389, 0.6975, 0.5723], ["Cu", "4e", 0.4274, 0.048, 0.3101], ["C", "4e", 0.0079, 0.6141, 0.6567], ["C", "4e", 0.0427, 0.2426, 0.6089], ["C", "4e", 0.045, 0.5785, 0.3979], ["C", "4e", 0.1468, 0.6203, 0.7162], ["C", "4e", 0.1806, 0.2379, 0.169], ["C", "4e", 0.3545, 0.0182, 0.4925], ["C", "4e", 0.4206, 0.1841, 0.4444], ["C", "4e", 0.4419, 0.6639, 0.0508], ["O", "4e", 0.2308, 0.0296, 0.4829], ["Cl", "4e", 0.4665, 0.6514, 0.3089]], "relaxed_in": "r²SCAN+rVV10", "starting_structure": "a measured one from the Crystallography Open Database"}, "values": {"sites": {"N": {"Vzz_1e21_V_per_m2": -5.93, "asymmetry": 0.19, "isotope": "14N", "quadrupole_coupling_size_MHz": 2.93, "highest_NQR_line_MHz": 2.33}, "H1": {"Vzz_1e21_V_per_m2": 2.91, "asymmetry": 0.04, "isotope": "2H", "quadrupole_coupling_size_MHz": 0.201, "highest_NQR_line_MHz": 0.153}, "H2": {"Vzz_1e21_V_per_m2": 2.8, "asymmetry": 0.05, "isotope": "2H", "quadrupole_coupling_size_MHz": 0.194, "highest_NQR_line_MHz": 0.148}, "H3": {"Vzz_1e21_V_per_m2": 2.87, "asymmetry": 0.03, "isotope": "2H", "quadrupole_coupling_size_MHz": 0.198, "highest_NQR_line_MHz": 0.15}, "H4": {"Vzz_1e21_V_per_m2": 2.8, "asymmetry": 0.07, "isotope": "2H", "quadrupole_coupling_size_MHz": 0.194, "highest_NQR_line_MHz": 0.149}, "H5": {"Vzz_1e21_V_per_m2": 2.76, "asymmetry": 0.08, "isotope": "2H", "quadrupole_coupling_size_MHz": 0.19, "highest_NQR_line_MHz": 0.147}, "H6": {"Vzz_1e21_V_per_m2": 2.83, "asymmetry": 0.05, "isotope": "2H", "quadrupole_coupling_size_MHz": 0.196, "highest_NQR_line_MHz": 0.149}, "H7": {"Vzz_1e21_V_per_m2": 2.81, "asymmetry": 0.05, "isotope": "2H", "quadrupole_coupling_size_MHz": 0.194, "highest_NQR_line_MHz": 0.148}, "Cu": {"Vzz_1e21_V_per_m2": -5.86, "asymmetry": 0.24, "Vzz_axis": "at 87° to its shortest bond (to N)", "isotope": "63Cu", "quadrupole_coupling_size_MHz": 31.2, "highest_NQR_line_MHz": 15.7}, "C1": {"Vzz_1e21_V_per_m2": 3.16, "asymmetry": 0.07}, "C2": {"Vzz_1e21_V_per_m2": 3.2, "asymmetry": 0.05}, "C3": {"Vzz_1e21_V_per_m2": 3.84, "asymmetry": 0.09}, "C4": {"Vzz_1e21_V_per_m2": 2.93, "asymmetry": 0.92}, "C5": {"Vzz_1e21_V_per_m2": 3.02, "asymmetry": 0.94}, "C6": {"Vzz_1e21_V_per_m2": 4.49, "asymmetry": 0.16}, "C7": {"Vzz_1e21_V_per_m2": 2.74, "asymmetry": 0.27}, "C8": {"Vzz_1e21_V_per_m2": 2.58, "asymmetry": 0.28}, "O": {"Vzz_1e21_V_per_m2": -17.7, "asymmetry": 0.17, "isotope": "17O", "quadrupole_coupling_size_MHz": 10.9, "highest_NQR_line_MHz": 3.26}, "Cl": {"Vzz_1e21_V_per_m2": 8.5, "asymmetry": 0.79, "isotope": "35Cl", "quadrupole_coupling_size_MHz": 16.8, "highest_NQR_line_MHz": 9.22}}}, "ground_state": {"method": "r²SCAN+rVV10", "program": "dft", "energy_above_hull_meV_per_atom": 248, "magnetic_order": "none"}, "notes_on_the_results": {"notes": ["By Löwdin's projections, Cu's d orbitals hold 9.58 electrons, and dxy + dx²−y² − (dxz + dyz)/2 − dz² is −0.30, with z along the axis of Vzz. These counts move charge from anions to cations, so they compare only between sites with like neighbours, and to about 0.03 electron. A positive imbalance makes Vzz more positive, but uneven p orbitals, which aren't counted, often outweigh it.", "Where the asymmetry is near 1, Vzz's sign and axis say little.", "The remaining notes are on the crystal's structure and ground state.", "Its volume ends 5% smaller than in the measured structure from which it began. The calculation leaves out thermal and zero-point expansion."]}, "run_times": {"this_property": ["r²SCAN+rVV10 single point with electric field gradients (76 atoms, 48 k-points): 33 s on 16 vCPUs (AMD EPYC).", "r²SCAN+rVV10 single point (76 atoms, 48 k-points): 56 s on 16 vCPUs (AMD EPYC).", "Together these used 24 vCPU-minutes."]}}